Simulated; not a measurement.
{"formula": "Y2ScAl2", "space_group": "Immm", "property": "optical response and colour of a metal", "method": {"name": "r²SCAN", "program": "dft", "known_error": "In our tests on 21 metals, its reflectance near 633 nm missed the measured one by 4 percentage points in the median, but by 19 to 28 in copper, TiN and AuAl₂, and in an earlier test by 38 in VN."}, "notes": ["The spectrum is that of independent particles, without local fields or spin–orbit coupling. The free electrons' damping isn't calculated, but taken as 0.1 eV. The transitions between bands are smeared by 0.1 eV, and their lifetimes, which would smooth peaks and dips, are left out.", "A reflectance is a flat surface's at normal incidence, and the colour is that of its mirror reflection in daylight. They and ε are means over polarisations. The film is free-standing and has that mean ε, and the sunlight is AM1.5G. The sphere is far smaller than the wavelength, and a value for a range is a mean over photon energy.", "These are the figures of the magnetic order that is given, and can change much with that order. The plasma energy and colour can be far off if the moments are false.", "The lowest plasmon is taken as the first energy at which ε₁ rises through zero with an ε₂ under 2, or under 5 if that zero is sharp. The strongest peak of energy loss can lie far higher. Over 8 eV ε₁ often grazes zero, so the plasmon can be many eV wide, and another zero could have counted. Its energy hasn't been tested against measurement.", "The remaining notes are on the crystal's structure and ground state.", "r²SCAN can give a metal moments that are too large, or that the real one lacks, and can choose the wrong order."], "structure": {"cell": {"a": 4.489, "b": 6.317, "c": 8.937}, "sites": [["Y", "4i", 0, 0, 0.3012], ["Sc", "2b", 0, 0.5, 0.5], ["Al", "4g", 0, 0.2873, 0]], "relaxed_in": "r²SCAN", "starting_structure": "a calculated one from the Alexandria database"}, "values": {"unscreened_plasma_energy_of_free_electrons_eV": 2.42, "least_unscreened_plasma_energy_over_polarisations_eV": 1.86, "polarisation_of_plasmon_and_onset": "along b", "lowest_plasmon_eV": 13.09, "interband_onset_eV": null, "reflectance_percent": {"450 nm": 42, "550 nm": 50, "633 nm": 57, "650 nm": 58}, "permittivity_at_633_nm": {"ε1": -5.1, "ε2": 14}, "interband_ε2": {"0.5 eV": 56, "0.75 eV": 39, "1 eV": 32, "1.25 eV": 29, "1.5 eV": 21, "2 eV": 13, "3 eV": 8.3, "5 eV": 6.3}, "plasmonic_quality_−ε1/ε2_at_633_nm": 0.37, "colour_CIELAB": {"L*": 76, "a*": 4, "b*": 9, "C*": 10}, "sunlight_absorbed_by_an_opaque_piece_percent": 44, "daylight_through_a_10_nm_film_percent": 38, "width_of_hyperbolic_range_eV": 0.0, "absorption_of_a_small_sphere_in_water_um2_per_um3": {"400 to 700 nm": 25, "700 to 1350 nm": 5.9}, "mean_interband_ε2_from_800_to_2500_nm": 34}, "ground_state": {"method": "r²SCAN", "program": "dft", "energy_above_hull_meV_per_atom": 31, "magnetic_order": "ferromagnetic"}, "notes_on_the_results": {"notes": ["The free electrons' plasma energy is 2.42 eV (2.1 along a, 3.1 along b and 1.9 along c). The plasmon is given for light polarised along b, where the crystal conducts best. That polarisation's ε₁ first rises through zero at 2.71 eV, but with an ε₂ of 7.2 that is too damped to count as a plasmon. The lowest zero that is sharp, or has little loss, is the plasmon at 13.09 eV.", "Up to 8 eV, the mean ε₂ of the transitions between bands has a local peak of 9.4 at 5.8 eV. For light polarised along b, the ε₂ of the transitions between bands is already over 1 at 0.3 eV, the lowest energy that is looked at, so no onset is given. A clear window, in which it stays under 1 just above the plasmon, is looked for only where the plasmon lies under 5 eV.", "The absorption of a small sphere of it in water has no strong, clear peak between 0.5 and 5 eV. The sphere's plasmon needs ε₁ near −3.5 and a small ε₂.", "From 2.51 eV to 4.17 eV, ε₁ is negative for one polarisation and positive for another, and that is the widest of several such stretches. But to count as hyperbolic it has to be larger in size than ε₂ in both, and no such range is 0.05 eV wide. Within that stretch it comes nearest at 2.76 eV, where ε is 2.1 + 9.3i along a, 0.09 + 7.4i along b and −4.1 + 10i along c.", "The remaining notes are on the crystal's structure and ground state.", "Another structure of this formula, one from Alexandria in space group P4/mbm, lies 6 meV per atom below the crystal."]}, "run_times": {"this_property": ["r²SCAN single point with independent-particle optics (5 atoms, 756 k-points, 378-point k-mesh for the optics, 72 bands, k·p interpolation between the k-points, spin-polarised): 1.9 min on 4 vCPUs (AMD EPYC)."]}}